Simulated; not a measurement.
{"material": "amorphous Hf₉₅Zr₅ oxide", "family": "optical oxide films and glasses", "design": {"base": "Hf", "second": "Zr", "second_percent": 5, "third": null, "third_percent": 0, "fourth": null, "fourth_percent": 0}, "nominal_atomic_percent": {"Hf": 31.67, "O": 66.67, "Zr": 1.67}, "method": "One cell of this glass, which learned potentials quenched from the melt and DFT then relaxed. One cell's values scatter about the glass's. Springs kept the hot anions from pairing. So fast a quench leaves more disorder than a real glass has, and the composition may really crystallise or unmix. VASP then calculated the cells in r²SCAN+rVV10 at one k-point, without spin. A cell counts as relaxed if no force is over 0.15 eV/Å. A learned potential proposes how the ions follow a strain or a field, and directions in which it slides are pinned. That can leave one cell's modulus a fifth too high. The moduli are Voigt's averages, an upper bound. Neighbours are counted within 1.32 times the cation's usual distance to its three nearest anions, and their means are over the cations. The mean bond length averages each kind of bond's median. The formation energy is from the elements' crystals and molecules, whose runs had their own cutoff and k-meshes, with no correction. The electrons' responses are plain r²SCAN's. The spectrum is of independent electrons on a finer mesh, with the empty bands raised by HSE06's shift. Tauc's line is fitted where α is 30,000 to 200,000 per cm, and no gap is given where it ends well below the cells' lowest transitions. The index is at 633 nm, from ε∞ in a finite field, with that spectrum's dispersion.", "check_against_measurements": {"summary": "Against measurements on dense films and bulk glasses of oxides and oxynitrides, this method's mean error, and its root-mean-square error in a change, were: density 1% low and 5% (45 cases); Young's modulus 18% low and 21% (29 cases); index 1% high and 3% (34 cases); dielectric constant κ 3% low and 37% (76 cases); Tauc gap 13% low and 23% (31 cases, and 1 with no value). Over amorphous materials of all sorts, they were 1% high and 2% for 50 bond lengths, and 1% high and 13% for 53 coordination numbers. No formation energy or thermal conductivity was compared.", "properties": {"density": {"bar": "met", "least_change_taken_as_resolved": "12%"}, "Young's modulus": {"bar": "missed, with an error in a change of 21% (23% among films), against a bar of 11% and 64% for predicting no change", "least_change_taken_as_resolved": "26%"}, "refractive index": {"bar": "missed, with an error in a change of 4.1% among films, against a bar of 3.5% and 19% for predicting no change", "least_change_taken_as_resolved": "7%"}, "dielectric constant κ": {"bar": "missed, with an error in a change of 37% (45% among films), against a bar of 15% and 90% for predicting no change", "least_change_taken_as_resolved": "57%"}, "Tauc gap": {"bar": "missed, with an error in a change of 23%, against a bar of 9% and 39% for predicting no change", "least_change_taken_as_resolved": "26%"}, "mean bond length": {"bar": "missed, with an error in a change of 2.7% among films, against a bar of 2% and 22% for predicting no change", "least_change_taken_as_resolved": "4%"}, "mean coordination number": {"bar": "missed, with an error in a change of 13% (15% among films), against a bar of 10% and 69% for predicting no change", "least_change_taken_as_resolved": "17%"}}}, "atoms_in_the_cell": {"Hf": 31, "O": 66, "Zr": 2}, "density_g_per_cm3": 9.363, "youngs_modulus_gpa": 143.939, "mean_coordination": 6.485, "mean_bond_length_angstrom": 2.118, "formation_energy_ev_per_atom": -3.721, "static_dielectric_constant": 19.936, "refractive_index": 2.109, "tauc_gap_ev": 5.277, "bulk_modulus_gpa": 145.981, "shear_modulus_gpa": 53.883, "electronic_dielectric_constant": 4.318, "hse06_gap_between_levels_at_gamma_ev": 5.123, "failures": [], "structure_from_the_learned_potential": {"cubic_cell_side_angstrom": 10.659, "positions_angstrom": {"Hf": [[1.018, 8.085, 4.5], [9.667, 1.43, 10.007], [0.784, 6.468, 7.376], [8.878, 8.159, 6.026], [3.91, 8.988, 10.203], [4.494, 1.663, 7.324], [9.494, 8.869, 8.93], [6.004, 2.803, 10.038], [3.449, 4.302, 1.186], [0.319, 2.381, 2.561], [1.413, 10.049, 7.637], [2.594, 1.195, 10.447], [4.657, 1.134, 2.391], [10.578, 0.61, 5.133], [3.745, 10.033, 5.113], [5.983, 4.873, 3.256], [0.932, 6.977, 0.166], [8.973, 4.898, 1.781], [7.181, 1.092, 5.283], [4.09, 7.833, 2.355], [5.734, 8.075, 7.758], [9.284, 4.53, 8.816], [6.798, 6.546, 0.131], [7.861, 1.829, 2.111], [10.031, 9.488, 2.183], [2.978, 3.462, 4.339], [4.061, 5.507, 8.888], [7.156, 9.824, 0.197], [3.823, 6.588, 5.342], [1.475, 3.115, 7.478], [6.828, 8.499, 3.749]], "O": [[8.976, 0.4, 1.069], [5.697, 9.394, 9.363], [4.818, 8.464, 5.981], [5.363, 6.978, 3.837], [9.434, 7.093, 7.758], [0.115, 0.034, 9.135], [2.632, 5.409, 10.436], [7.365, 4.196, 4.674], [5.344, 0.42, 5.858], [5.171, 3.788, 8.288], [2.201, 7.486, 6.29], [2.009, 3.457, 2.396], [6.142, 6.417, 8.947], [7.568, 9.795, 5.09], [0.002, 4.466, 6.823], [2.768, 7.856, 0.815], [3.299, 10.651, 7.03], [0.78, 2.509, 4.633], [4.959, 6.12, 6.953], [7.93, 9.094, 2.175], [5.226, 4.713, 10.658], [10.111, 9.644, 6.886], [9.008, 1.488, 3.708], [7.962, 8.055, 10.244], [3.038, 8.196, 4.014], [0.934, 8.166, 8.637], [3.83, 7.553, 8.834], [4.054, 2.395, 0.629], [4.814, 4.649, 4.968], [2.394, 5.327, 4.584], [10.553, 2.966, 8.952], [5.062, 9.634, 3.258], [6.391, 1.395, 3.479], [2.604, 10.179, 9.372], [8.168, 4.576, 7.119], [9.924, 9.24, 4.316], [10.478, 6.867, 5.507], [7.333, 6.143, 2.157], [7.059, 3.65, 1.878], [2.406, 5.064, 7.752], [5.251, 1.291, 9.095], [7.691, 7.12, 4.857], [0.188, 5.745, 9.318], [3.706, 10.537, 1.04], [8.287, 10.551, 9.403], [7.969, 2.762, 9.567], [3.142, 2.835, 6.247], [9.469, 2.929, 1.21], [4.218, 5.805, 2.185], [9.825, 4.147, 3.455], [2.742, 2.297, 8.799], [10.646, 5.763, 1.335], [10.343, 8.617, 0.258], [1.583, 9.926, 5.338], [8.32, 5.258, 10.457], [6.261, 2.482, 6.501], [8.989, 1.863, 6.084], [7.577, 8.661, 7.526], [0.875, 1.607, 0.607], [6.37, 1.041, 0.888], [4.56, 3.319, 2.895], [0.867, 1.256, 6.88], [0.494, 0.392, 2.984], [3.409, 1.116, 3.915], [0.697, 8.02, 2.536], [5.551, 8.165, 0.928]], "Zr": [[6.248, 4.467, 6.548], [9.33, 3.751, 5.379]]}}, "structure_relaxed_by_dft": {"cubic_cell_side_angstrom": 10.629, "positions_angstrom": {"Hf": [[1.015, 8.038, 4.474], [9.65, 1.421, 9.979], [0.795, 6.429, 7.356], [8.858, 8.121, 6.016], [3.907, 8.97, 10.162], [4.483, 1.661, 7.305], [9.455, 8.848, 8.913], [5.991, 2.8, 10.029], [3.423, 4.296, 1.172], [0.314, 2.387, 2.566], [1.429, 9.968, 7.605], [2.578, 1.185, 10.413], [4.642, 1.135, 2.378], [10.546, 0.59, 5.139], [3.73, 10.018, 5.083], [5.964, 4.862, 3.239], [0.939, 6.971, 0.147], [8.954, 4.89, 1.762], [7.167, 1.098, 5.275], [4.063, 7.819, 2.336], [5.727, 8.061, 7.728], [9.27, 4.515, 8.779], [6.772, 6.518, 0.137], [7.834, 1.828, 2.113], [9.989, 9.457, 2.176], [2.978, 3.47, 4.324], [4.054, 5.496, 8.853], [7.129, 9.795, 0.208], [3.81, 6.585, 5.327], [1.468, 3.078, 7.449], [6.778, 8.484, 3.776]], "O": [[8.942, 0.396, 1.082], [5.688, 9.383, 9.328], [4.85, 8.451, 5.923], [5.334, 6.96, 3.814], [9.409, 7.048, 7.749], [0.124, 0.023, 9.101], [2.619, 5.408, 10.392], [7.334, 4.157, 4.645], [5.329, 0.429, 5.828], [5.16, 3.785, 8.266], [2.2, 7.51, 6.298], [2.004, 3.459, 2.402], [6.131, 6.401, 8.915], [7.571, 9.773, 5.096], [10.628, 4.439, 6.819], [2.761, 7.836, 0.794], [3.302, 10.608, 7.006], [0.757, 2.52, 4.653], [4.955, 6.124, 6.924], [7.892, 9.075, 2.197], [5.203, 4.713, 0.001], [10.099, 9.595, 6.856], [8.968, 1.534, 3.74], [7.934, 8.031, 10.224], [3.032, 8.179, 4.006], [0.937, 8.112, 8.647], [3.827, 7.54, 8.789], [4.033, 2.387, 0.623], [4.781, 4.649, 4.948], [2.359, 5.343, 4.571], [10.543, 2.95, 8.934], [5.035, 9.625, 3.243], [6.367, 1.391, 3.472], [2.599, 10.154, 9.33], [8.145, 4.554, 7.087], [9.896, 9.184, 4.295], [10.45, 6.825, 5.504], [7.316, 6.131, 2.158], [7.02, 3.642, 1.845], [2.413, 5.05, 7.702], [5.245, 1.29, 9.078], [7.635, 7.086, 4.878], [0.2, 5.71, 9.294], [3.69, 10.501, 1.025], [8.264, 10.526, 9.384], [7.955, 2.749, 9.548], [3.137, 2.822, 6.22], [9.44, 2.921, 1.21], [4.196, 5.794, 2.171], [9.807, 4.141, 3.435], [2.746, 2.3, 8.775], [10.626, 5.748, 1.323], [10.295, 8.597, 0.257], [1.577, 9.893, 5.301], [8.296, 5.244, 10.419], [6.245, 2.479, 6.488], [8.972, 1.838, 6.11], [7.58, 8.636, 7.534], [0.866, 1.597, 0.623], [6.345, 1.039, 0.891], [4.55, 3.314, 2.875], [0.892, 1.22, 6.868], [0.457, 0.399, 2.994], [3.382, 1.132, 3.9], [0.721, 8.004, 2.507], [5.536, 8.149, 0.921]], "Zr": [[6.232, 4.462, 6.525], [9.316, 3.717, 5.352]]}}, "run_times": ["melt and quench on the learned potential PET-MAD-S 1.6, 4 runs (99 atoms): 4,427 to 6,131 s each on 4 vCPUs (AMD EPYC).", "r²SCAN+rVV10 relaxation in VASP, 6 runs (99 atoms): 254 to 1,139 s each on 16 vCPUs (AMD EPYC, Intel Xeon).", "r²SCAN response to a field in VASP, 4 runs (99 atoms): 843 to 1,996 s each on 16 vCPUs (AMD EPYC, Intel Xeon).", "r²SCAN+rVV10 force constants in VASP, 4 runs (99 atoms): 534 to 1,005 s each on 16 vCPUs (AMD EPYC, Intel Xeon).", "r²SCAN+rVV10 elastic constants in VASP, 6 runs (99 atoms): 823 to 1,295 s each on 16 vCPUs (AMD EPYC, Intel Xeon).", "HSE06 levels in VASP, 4 runs (99 atoms): 173 to 1,068 s each on 16 vCPUs (AMD EPYC, Intel Xeon).", "r²SCAN optical spectrum in VASP, 4 runs (99 atoms): 512 to 818 s each on 16 vCPUs (AMD EPYC, Intel Xeon).", "melt and quench on the learned potential PET-MAD-S 1.6 (with VASP's single points, to correct its pressure), 2 runs (99 atoms): 7,315 to 7,684 s each on 4 vCPUs (AMD EPYC)."]}